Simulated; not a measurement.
{"formula": "Sr2MgZn3Sn4", "space_group": "P-4m2", "property": "plasma frequency and Fermi velocity", "method": {"name": "r²SCAN", "program": "The DFT code and BoltzTraP2 26.3.1", "known_error": "In our tests on 28 metals, its plasma frequencies missed the measured ones by 13% in the median and were mostly too high, most of all in the magnets Fe and FeSn, at 1.7 and 2.6 times the measured."}, "notes": ["BoltzTraP2 interpolated the bands from 9912 irreducible k-points. The sums over the Fermi surface are at 300 K, without spin–orbit coupling. The plasma frequency is Drude's, unscreened. All electrons are taken to have one mean free path λ, which isn't calculated. Correlations that make electrons heavier are left out."], "structure": {"cell": {"a": 4.658, "c": 11.586}, "sites": [["Sr", "2g", 0, 0.5, 0.255], ["Mg", "1a", 0, 0, 0], ["Zn", "1b", 0.5, 0.5, 0], ["Zn", "2g", 0, 0.5, 0.6339], ["Sn", "1c", 0.5, 0.5, 0.5], ["Sn", "1d", 0, 0, 0.5], ["Sn", "2g", 0, 0.5, 0.8597]], "relaxed_in": "r²SCAN", "starting_structure": "a calculated one from the Alexandria database"}, "values": {"plasma_frequency_eV": 4.58, "rms_fermi_velocity_1e5_m_per_s": 10.1, "resistivity_times_mean_free_path_1e-16_ohm_m2": 26.5, "lowest_plasma_frequency_eV": 1.34, "highest_plasma_frequency_eV": 5.52, "resistivity_times_mean_free_path_along_best_axis_1e-16_ohm_m2": 18.7, "resistivity_times_mean_free_path_along_worst_axis_1e-16_ohm_m2": 166}, "ground_state": {"method": "r²SCAN", "program": "dft", "energy_above_hull_meV_per_atom": 7, "magnetic_order": "none"}, "notes_on_the_results": {"notes": ["The plasma frequency is 5.52 eV in the ab plane and 1.34 along c, with a root mean square of 4.58. On their own k-mesh, these sums have 0.20 states per eV and atom at the Fermi level.", "The resistivity times λ is 18.7 × 10⁻¹⁶ Ω m² in the ab plane and 166 along c, with a harmonic mean of 26.5."]}, "run_times": {"this_property": ["r²SCAN single point with band energies (10 atoms, 196 k-points, bands at 40 k-points): 27 s on 4 vCPUs (AMD EPYC).", "r²SCAN single point with band energies, 16 runs (10 atoms, 196 k-points): from 14 s (bands at 92 k-points) to 98 s (bands at 2,478 k-points) on 16 vCPUs (AMD EPYC), summing to 14 min.", "BoltzTraP2, band interpolation and Boltzmann transport, 5 runs (10 atoms, 5 bands): from 6 s (40 irreducible k-points) to 17 s (1,350 irreducible k-points) on 4 vCPUs (AMD EPYC), summing to 49 s.", "BoltzTraP2, band interpolation and Boltzmann transport, 2 runs (10 atoms, 5 bands): 64 s (3,696 irreducible k-points) and 10 min (9,912 irreducible k-points) on 32 vCPUs (Intel Xeon).", "Together these used 9.9 vCPU-hours."]}}